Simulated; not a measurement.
{"formula": "Ca2MgIr3", "space_group": "P6_3/mmc", "property": "relaxed structure and formation energy", "method": {"name": "r²SCAN", "program": "dft", "known_error": "On alloys and other crystals with few anions or none in our tests, it missed measured formation enthalpies by 0.05 eV per atom and volumes by 1.5% on average. Its competing phases and elements may have used any of our builds. Put on one zero, their energies agreed within 0.13 meV per atom in nine of ten, but about one magnetic run in fifty ended in another state."}, "notes": ["A learned potential took the relaxation's first steps, and DFT finished it. No distortion of lower symmetry was looked for, except any that an order of spins or orbitals brings, so the crystal may be unstable against one.", "The values with spin–orbit coupling rest on a further run, with no atom moved and the spins started along c. All the others leave it out.", "The hull is built from a list of measured and predicted phases of these elements, in the same method. Most of those were relaxed by a learned potential and then loosely by DFT, which in a few left the potential's cell as it was.", "In our tests the cohesive energies of 22 transition metals missed by 0.4 eV per atom on average, and a compound carries its elements' errors in proportion.", "The states at the Fermi level are averaged over about 0.1 eV.", "The formation energy is relative to fcc Ca, hcp Mg and fcc Ir.", "Our list of phases has no other structure of this formula, so none was compared."], "caution": "Some of these results are doubtful; see the notes after them.", "structure": {"cell": {"a": 5.468, "c": 8.57}, "sites": [["Ca", "4f", "1/3", "2/3", 0.0717], ["Mg", "2a", 0, 0, 0], ["Ir", "6h", 0.8277, 0.6554, 0.25]], "relaxed_in": "r²SCAN", "before_relaxation": {"source": "a calculated one from the Open Quantum Materials Database", "space_group": "P6_3/mmc", "cell": {"a": 5.497, "c": 8.599}, "sites": [["Ca", "4f", "1/3", "2/3", 0.0708], ["Mg", "2a", 0, 0, 0], ["Ir", "6h", 0.8276, 0.6552, 0.25]]}}, "values": {"formation_energy_eV_per_atom": -0.453, "energy_above_hull_meV_per_atom": 29, "cohesive_energy_eV_per_atom": 4.99, "band_gap_eV": 0.0, "states_at_fermi_level_per_eV_per_atom": 0.9, "unenhanced_sommerfeld_coefficient_mJ_per_K2_per_mol_of_atoms": 2.13, "density_g_per_cm3": 10.19, "volume_Å3_per_atom": 18.49, "magnetic_order": "ferromagnetic", "kind_of_order_is_decided_in_this_method": false, "net_moment_μB_per_formula_unit": 0.49, "formation_energy_with_spin_orbit_eV_per_atom": -0.463, "band_gap_with_spin_orbit_eV": 0.0, "dimensions_of_bonding": 3, "is_polar": false, "nearest_neighbours_Å": {"Ir–Ir": 2.64, "Mg–Ir": 2.69, "Ca–Ca": 3.06}, "neighbours": {"Ca": "4 Ca (1 at 3.06 and 3 at 3.39 Å), 9 Ir (6 at 3.13 and 3 at 3.15 Å) and 3 Mg at 3.22 Å", "Mg": "6 Ir at 2.69 Å and 6 Ca at 3.22 Å [icosahedron]", "Ir": "4 Ir (2 at 2.64 and 2 at 2.83 Å), 2 Mg at 2.69 Å and 6 Ca (4 at 3.13 and 2 at 3.15 Å) [icosahedron]"}, "lowest_mixture_of_other_formulas": [{"formula": "CaIr2", "space_group": "P6_3/mmc", "share_of_atoms": 0.5, "formation_energy_eV_per_atom": -0.545, "structure_is_by_analogy": true}, {"formula": "CaMg2Ir", "space_group": "Pnma", "share_of_atoms": 0.267, "formation_energy_eV_per_atom": -0.392, "structure_is_by_analogy": true}, {"formula": "Ca3MgIr3", "space_group": "Cmcm", "share_of_atoms": 0.233, "formation_energy_eV_per_atom": -0.45, "structure_is_by_analogy": true}], "energy_above_that_mixture_meV_per_atom": 29}, "notes_on_the_results": {"notes": ["The relaxed crystal is itself among the listed phases, one from OQMD.", "The magnetic order is undecided, since the lowest states are too close to rank with confidence. DFT often gives a metal weak moments that the real one lacks, so this one's may not be real.", "Its states at the Fermi level have no value with spin–orbit coupling, since the ground state and the further runs with it and without it don't all have the same net moment, which may or may not be the coupling's doing.", "The moments vanish in a run with spin–orbit coupling, so the magnetic order that is given may exist only without it."]}, "run_times": {"relaxation_and_ground_state": ["The learned potential PET-MAD, first guess at the structure, which DFT may not use (12 atoms): 14 s on 4 vCPUs (AMD EPYC).", "r²SCAN single point, 6 runs (12 atoms): from 10 s (196 k-points, light settings) to 25 s (196 k-points, spin-polarised, light settings) on 4 vCPUs (AMD EPYC), summing to 1.7 min.", "r²SCAN single point, 13 runs (spin-polarised): from 8 s (12 atoms, 196 k-points, light settings) to 44 s (24 atoms, 243 k-points) on 16 vCPUs (AMD EPYC), summing to 3.9 min.", "r²SCAN relaxation, 4 runs: from 7 s (12 atoms, 245 k-points, 5 steps) to 60 s (24 atoms, 243 k-points, spin-polarised, 5 steps) on 16 vCPUs (AMD EPYC), summing to 1.8 min.", "r²SCAN single point with band energies (12 atoms, 486 k-points, bands at 95 k-points, spin-polarised): 19 s on 16 vCPUs (AMD EPYC).", "r²SCAN single point with density of states (12 atoms, 108 k-points, 864-point k-mesh for the density of states, spin-polarised): 18 s on 16 vCPUs (AMD EPYC).", "r²SCAN+SOC single point with density of states, 2 runs (12 atoms, 108 k-points, 864-point k-mesh for the density of states): 41 to 43 s each on 16 vCPUs (AMD EPYC).", "r²SCAN+SOC single point with density of states (12 atoms, 108 k-points, 864-point k-mesh for the density of states): 4.2 min on 16 vCPUs (AMD EPYC).", "Together these used 3.3 vCPU-hours."]}}